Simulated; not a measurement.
{"formula": "MgFePd14", "space_group": "P4/mmm", "property": "relaxed structure and formation energy", "method": {"name": "r²SCAN", "program": "dft", "known_error": "On magnetic metals in our tests, it missed measured formation enthalpies by 0.08 eV per atom and volumes by 2% on average. Its competing phases and elements may have used any of our builds. Put on one zero, their energies agreed within 0.13 meV per atom in nine of ten, but about one magnetic run in fifty ended in another state."}, "notes": ["A learned potential took the relaxation's first steps, and DFT finished it. No distortion of lower symmetry was looked for, except any that an order of spins or orbitals brings, so the crystal may be unstable against one.", "The hull is built from a list of measured and predicted phases of these elements, in the same method. Most of those were relaxed by a learned potential and then loosely by DFT, which in a few left the potential's cell as it was.", "In our tests the cohesive energies of 22 transition metals missed by 0.4 eV per atom on average, and a compound carries its elements' errors in proportion.", "The states at the Fermi level are averaged over about 0.1 eV.", "A label such as Pd1 counts that element's sites, in the structure's order.", "The formation energy is relative to hcp Mg, ferromagnetic bcc Fe and fcc Pd (ferromagnetic in r²SCAN, unlike the real metal; the moments lower that metal by about 10 meV per Pd atom).", "Our list of phases has no other structure of this formula, so none was compared.", "r²SCAN puts the magnetic metals Cr, Fe and Co too low in energy beside many of their compounds, so one that has been made can seem unstable, most of all where that element is among its competing phases. In our tests, the formation energies of CoSb, Co₂P, Zr₂Co, HfCo₂, FeGe, FeSi and Cr₃Si lay about 0.1 to 0.2 eV per atom above measured ones, but those of Pt's alloys with Cr or Fe (CrPt₃, FePt, FePt₃ and Fe₃Pt) lay about as far below.", "r²SCAN can give a metal moments that are too large, or that the real one lacks, and can choose the wrong order."], "structure": {"cell": {"a": 5.524, "c": 7.782}, "sites": [["Mg", "1a", 0, 0, 0], ["Fe", "1c", 0.5, 0.5, 0], ["Pd", "1b", 0, 0, 0.5], ["Pd", "1d", 0.5, 0.5, 0.5], ["Pd", "2e", 0, 0.5, 0.5], ["Pd", "2f", 0, 0.5, 0], ["Pd", "8r", 0.2524, 0.2524, 0.2448]], "relaxed_in": "r²SCAN", "before_relaxation": {"source": "a calculated one from the Alexandria database", "space_group": "P4/mmm", "cell": {"a": 5.588, "c": 7.823}, "sites": [["Mg", "1a", 0, 0, 0], ["Fe", "1c", 0.5, 0.5, 0], ["Pd", "1b", 0, 0, 0.5], ["Pd", "1d", 0.5, 0.5, 0.5], ["Pd", "2e", 0, 0.5, 0.5], ["Pd", "2f", 0, 0.5, 0], ["Pd", "8r", 0.2525, 0.2525, 0.245]]}}, "values": {"formation_energy_eV_per_atom": -0.171, "energy_above_hull_meV_per_atom": 16, "cohesive_energy_eV_per_atom": 4.16, "band_gap_eV": 0.0, "states_at_fermi_level_per_eV_per_atom": 0.95, "unenhanced_sommerfeld_coefficient_mJ_per_K2_per_mol_of_atoms": 2.23, "density_g_per_cm3": 10.98, "volume_Å3_per_atom": 14.84, "magnetic_order": "ferromagnetic", "kind_of_order_is_decided_in_this_method": true, "net_moment_μB_per_formula_unit": 7.25, "dimensions_of_bonding": 3, "is_polar": false, "nearest_neighbours_Å": {"Fe–Pd": 2.71, "Pd–Pd": 2.73, "Mg–Pd": 2.74}, "neighbours": {"Mg": "12 Pd (8 at 2.74 and 4 at 2.76 Å) [cuboctahedron]", "Fe": "12 Pd (8 at 2.71 and 4 at 2.76 Å) [cuboctahedron]", "Pd1, Pd2 and Pd3": "12 Pd at 2.76 to 2.80 Å [cuboctahedron]", "Pd4": "8 Pd at 2.73 Å, 2 Mg at 2.76 Å and 2 Fe at 2.76 Å [cuboctahedron]", "Pd5": "1 Fe at 2.71 Å, 10 Pd at 2.73 to 2.80 Å and 1 Mg at 2.74 Å [cuboctahedron]"}, "shortest_distances_of_other_pairs_Å": {"Mg–Fe": 3.91}, "lowest_mixture_of_other_formulas": [{"formula": "MgPd7", "space_group": "Fm-3m", "share_of_atoms": 0.5, "formation_energy_eV_per_atom": -0.263, "structure_is_by_analogy": true}, {"formula": "FePd8", "space_group": "I4/mmm", "share_of_atoms": 0.375, "formation_energy_eV_per_atom": -0.104, "structure_is_from": "OQMD"}, {"formula": "FePd5", "space_group": "Cmmm", "share_of_atoms": 0.125, "formation_energy_eV_per_atom": -0.135, "structure_is_from": "Alexandria"}], "energy_above_that_mixture_meV_per_atom": 16}, "run_times": {"relaxation_and_ground_state": ["The learned potential PET-OMat, first guess at the structure, which DFT may not use (16 atoms): 9 s on 4 vCPUs (AMD EPYC).", "r²SCAN single point, 4 runs (16 atoms): from 10 s (36 k-points, spin-polarised) to 21 s (200 k-points, spin-polarised, light settings) on 4 vCPUs (AMD EPYC), summing to 64 s.", "r²SCAN single point, 13 runs (spin-polarised): from 9 s (16 atoms, 250 k-points, light settings) to 8.8 min (64 atoms, 288 k-points) on 16 vCPUs, summing to 18 min.", "r²SCAN relaxation (16 atoms, 150 k-points, spin-polarised, 5 steps): 14 s on 16 vCPUs (AMD EPYC).", "r²SCAN single point (64 atoms, 98 k-points, spin-polarised): 29 min on 32 vCPUs (Intel Xeon).", "r²SCAN single point with band energies (16 atoms, 1,152 k-points, bands at 100 k-points, spin-polarised): 45 s on 16 vCPUs (AMD EPYC).", "Together these used 21 vCPU-hours."]}}